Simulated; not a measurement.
{"formula": "HfRuSi", "space_group": "Ima2", "property": "orbital make-up of the electronic states", "method": {"name": "r²SCAN, with Löwdin's projections of the states", "program": "our DFT code", "known_error": "In our tests on 61 crystals, our DFT code and VASP agreed within 0.05 eV on a centre and 1 point on a share nine times in ten, but another choice of orbitals often changes a share by 10 to 60% of itself, and typically moves a centre by 0.1 eV, or by 0.3 for an early metal's d and 0.7 for a metal's p."}, "notes": ["Our DFT code projects the states on free atoms' orbitals, made orthogonal by Löwdin's method, and our own script averages over energy, so counts and shares are approximate.", "A shell's centre is the mean energy of the middle 80% of its filled states, over all its element's atoms, and its marks are the means around their 10% and 90% points. Its count includes its share of the bonds, so a formally empty shell has one too.", "Energies are from the Fermi level, and states are counted down to −12 eV, or −17 for Hf 5d and Si 3p. A shell may have gaps between its marks, so its centre is a mean and needn't be a level. Weight in a distant band can pull a mark far out, and the centre too.", "Densities of states are of both spins, and are converged to about 5%, except beside narrow peaks and in dips. Those at the Fermi level are averaged over about 0.1 eV, so beside a steep edge they take in its tail.", "The rest of the states lies in shells that aren't named, such as most elements' outer s, or in no orbital, as between the atoms. Most metals' empty p shells aren't projected on, so their neighbours' counts and shares take in part of that weight.", "These states are calculated without spin–orbit coupling, which would split Hf 5d."], "structure": {"cell": {"a": 7.336, "b": 11.441, "c": 6.638}, "sites": [["Hf", "4b", 0.25, 0.003, 0], ["Hf", "4b", 0.25, 0.2193, 0.3576], ["Hf", "4b", 0.25, 0.6973, 0.8804], ["Ru", "4a", 0, 0, 0.3354], ["Ru", "8c", 0.0263, 0.6237, 0.2051], ["Si", "4b", 0.25, 0.0236, 0.5889], ["Si", "8c", 0.0057, 0.6675, 0.5795]], "relaxed_in": "r²SCAN", "starting_structure": "a calculated one from the Materials Project"}, "values": {"filled_shells": {"Hf 5d": {"electrons_per_atom": 3.1, "centre_eV": -2.96, "lower_mark_eV": -7.1, "upper_mark_eV": -0.8}, "Ru 4d": {"electrons_per_atom": 7.4, "centre_eV": -2.76, "lower_mark_eV": -5.1, "upper_mark_eV": -1.0}, "Si 3p": {"electrons_per_atom": 2.9, "centre_eV": -3.79, "lower_mark_eV": -5.9, "upper_mark_eV": -1.3}}, "states_at_the_fermi_level_per_eV_per_atom": 0.32, "mean_states_per_eV_per_atom_in_ranges_from_the_fermi_level": {"−1.5 to 0 eV": 0.61, "−0.3 to 0 eV": 0.41, "0 to 0.3 eV": 0.26, "0 to 1.5 eV": 0.48}, "shares_at_the_fermi_level_percent": {"Ru 4d": 47, "Hf 5d": 32, "Si 3p": 13, "the rest": 9}, "states_at_the_fermi_level_per_eV_per_atom_of_its_element": {"Hf 5d": 0.31, "Ru 4d": 0.45, "Si 3p": 0.12}}, "ground_state": {"method": "r²SCAN", "program": "our DFT code", "energy_above_hull_meV_per_atom": 0, "magnetic_order": "none"}, "notes_on_the_results": {"notes": ["Within 1.5 eV of the Fermi level the density of states, per eV and atom and averaged over about 0.1 eV, is highest (1.02) at −1.15 eV. Within 1.5 eV of the Fermi level it is lowest (0.26) at +0.15 eV."]}, "run_times": {"this_property": ["Our DFT code, r²SCAN single point with density of states (18 atoms, 6×6×6 k-mesh, 12×12×12 k-mesh for the density of states): 2.4 min on 16 vCPUs (AMD EPYC)."]}}